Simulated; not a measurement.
{"film": "amorphous In–Ga–Zn oxide (In:Ga:Zn = 2:1:3)", "defect": "an oxygen vacancy", "series": "Oxygen vacancies in amorphous In–Ga–Zn oxide (In:Ga:Zn = 2:1:3), from site to site", "method": "Plane-wave PAW DFT in our DFT code, at the one k-point (¼, ¼, ¼) and at the film's own fixed lattice. r²SCAN found the structures, with the middle of a smooth cutoff at 330 eV in the searches and then at 540 eV. HSE06, DD-PBE0 and HISS are single points at those structures, at 510 eV. DD-PBE0 has 1/ε∞ = 0.26 of exact exchange, by the film's calculated ε∞, and HISS is a double range-separated hybrid. An even number of electrons was relaxed without spin, and then tested for a lower magnetic state in r²SCAN, but in the hybrids only at saddles with a narrow gap. \"HSE06, relaxed\" is no single point, but has each structure converged again in HSE06. At each charge DFT relaxed starting structures about the site, and for a full shell that stayed there a learned potential proposed more. The lowest form at the site was taken, which needn't be the lowest in the cell. Where hops were searched, it then settled, step by step, into any lower minimum that it reaches with its electrons kept, either over less than 0.2 eV or, if that minimum is no hop away, by a way no higher than its lowest hop. Values are for the settled form unless they say otherwise. A vacancy lies at that O site of the perfect film which is left over when all O are matched to those by the least movement, so it can move while trapped electrons stay on some of the same metals. An ionised one often settles at another site, and its main level then includes that move. Annealing, which wasn't done, would let an ionised one find lower sites and the glass close up further about it, and so raise its levels. A formation energy has the Fermi level at the conduction edge, counts O from ½O₂ and H from ½H₂ at rest, and has Kumagai and Oba's correction for a charge's images. A level (q/q′) is the Fermi level at which those charges tie. Levels are counted from the same method's conduction edge in the perfect cell, with its atoms at rest, so a negative one is in the gap and a positive one in the band. That edge is at Γ, from a 2×2×2 mesh. Electrons that spread over more than a quarter of the atoms are the band's, and give no value. Atoms' shares and charges, lengths and harmonic wavenumbers are r²SCAN's. A free energy adds the ideal gas and three modes for each atom that comes or goes, and no other change in the film's vibrations or edges. To see whether the glass itself had relaxed, each full shell's form was undone, with any missing O put back in the best of up to 25 holes. A form one hop away wasn't, and may include such a gain. It's the end of one of the lowest few hops, and others may end lower. In, Ga and Zn count as bonded to O within 2.65, 2.35 and 2.5 Å, and to H within 2.45, 2.2 and 2.25. A bond to O is broken or made if it passes that by 0.15 Å on both sides. Coordinates are in Å from the O, the vacant site, the H or the middle of two H.", "film's_making": "The film is modelled by 7 cubic, periodic and stoichiometric cells of 162 atoms, with no surface and no hydrogen of their own. A learned potential cooled each from a melt, at 10 K/ps from 1,900 to 700 K, at no pressure. 3 more of this film's cells were dropped for beginning to crystallise. r²SCAN relaxed the cells to zero pressure, though a cube keeps a shear stress of about 1 GPa, and aged them: it put a vacancy (neutral, and +2) or a proton at each O, or a hydride beside each metal atom, relaxed, undid that and relaxed again, and kept any form that was over 0.04 eV lower with no O–O or metal–metal bond. A wider search can still find lower ones. A sputtered or ALD film isn't made so, and its structure may differ.", "known_errors": "At 34 sites r²SCAN's search was repeated with twice the effort and another seed. Of their 60 forms, 49 kept their energy within 0.05 eV. Seven came out lower, by up to 0.4 eV (about 30% of r²SCAN's gap), and four higher, by up to 0.75. Forms in five compositions were relaxed again in cells eight times as large, in r²SCAN at the lower cutoff and with no new search. Some bare vacancies then gave their electrons to the band, and fell by 0.4 to 1.5 eV (30% of r²SCAN's gap or more), so the small cell can hold forms that a film wouldn't. They were all three neutral ones whose filled level lay within 0.3 eV of the conduction edge, three of 13 from there to 0.7, and seven of nine at +1 within 0.6, but none of 13 deeper forms. With electrons kept at the defect, 39 levels moved by 0.05 eV (root mean square; 4% of that gap), and 81 formation energies by 0.06, but 20 others, in which more than five atoms move over 0.5 Å, by 0.18 (15%). At the same structures, 16 r²SCAN levels differed in VASP by 0.04 eV, and 40 formation energies by 0.07 (root mean squares; 3 and 5% of the gap). From each method's conduction edge, 29 levels lay on average 0.57 eV higher in r²SCAN than in the RPA with G₀W₀'s edge, and 0.40 higher in HSE06 (19 and 14% of G₀W₀'s gap). DD-PBE0's and HISS's differed from the RPA's by 2 and 5% of it (root mean squares), though their gaps are 17% wider. Where the ionised vacancy barely stays at its site, how far it settles depends on the search. ", "lab_check": "We found no measured thermodynamic level or formation energy of this defect in an amorphous film, so those and their trends with composition are unchecked. In crystalline ZnO, each method makes the vacancy deep, with no stable +1 charge, as is observed. Its filled level's depth there was 32% (1.0 eV) less than its absorption peak's energy in HSE06, which misses our bar of 0.8 eV, and 9 to 11% less in DD-PBE0 and HISS. With no bar set, 53 neutral vacancies' filled levels in amorphous InGaZnO₄ were compared with the mean optical depths of states in two sorts of transistor, which were put down to vacancies only by comparison with DFT. On average HSE06's were 17 and 31% too shallow, DD-PBE0's 36 and 13% too deep, and HISS's within 15%. HSE06's gap of amorphous InGaZnO₄ is 21% under measured ones, and DD-PBE0's and HISS's are 8 to 9% over.", "cell": {"atoms": "In24 Ga12 Zn36 O90", "side_Å": 12.71, "film's_density_g/cm³": 6.06}, "site": "cell 5, site 73 (In3Zn), an O that was chosen at random, apart from its cell's others", "that_O_in_the_perfect_film": {"its_metals_(and_how_many_O_each_has)": "Zn at 1.99 Å (4 O), In at 2.14 Å (5 O), In at 2.18 Å (5 O), In at 2.21 Å (6 O)", "Bader_charge_e": -1.29, "electron's_potential_energy_over_the_mean_at_O_eV": -0.26, "atoms_within_3.5_Å_xyz": "O 0.00 0.00 0.00; Zn -1.52 -0.27 1.25; In 0.68 -1.89 -0.74; In 1.71 0.93 0.98; In -0.32 0.87 -2.00; O 0.67 -0.90 -2.70; O 2.91 -0.22 -0.22; O -1.50 2.44 -0.67; O 0.56 2.72 1.01; O 0.14 -2.74 1.16; O -0.79 -0.52 3.02; O -2.63 -1.75 0.56; O 1.67 1.91 -1.97; O -2.45 0.21 -2.11; O -2.72 1.33 1.30; Ga -1.33 2.72 1.40; O -1.10 -2.77 -1.53; O 1.85 0.03 2.85; Zn 0.72 -1.82 2.84; Zn -2.73 -1.62 -1.45"}, "cell's_gap_eV": {"r²SCAN": 1.19, "HSE06": 2.26, "DD-PBE0": 3.05, "HISS": 3.2, "HSE06, relaxed": 2.31}, "calculated_static_permittivity_in_the_correction": 14.4, "charges": [{"charge": "+2", "starting_structures": "30, of which 4 went to another place or bonding", "film's_change": {"furthest_move": "O by 0.97 Å", "move_over_0.5_Å": "3 O and 1 Zn", "bonds_broken": "1 In–O, 1 Ga–O and 1 Zn–O", "bonds_made": "3 In–O and 1 Zn–O"}, "atoms_within_3.5_Å_xyz": "In 0.81 -1.92 -0.93; In 1.85 0.95 0.95; In -0.35 1.11 -2.15; O 1.45 1.66 -1.08; O 0.16 -2.49 0.99; O 2.70 -0.49 -0.27; O 0.70 -0.65 -2.60; Zn -2.20 -0.45 1.72; O 0.41 2.41 1.50; O -1.37 2.47 -0.59; O -0.81 -0.42 2.99; O -2.61 -1.78 0.38; O -2.40 0.31 -2.13; Zn 0.69 -1.71 2.76; O 1.83 0.05 2.81; O -1.02 -2.77 -1.61; O -2.83 1.36 1.26; Ga -1.47 2.68 1.47; Zn -2.67 -1.58 -1.58; Zn 0.68 3.38 -0.58", "formation_energy_eV": {"r²SCAN": 3.96, "HSE06": 4.1, "DD-PBE0": 4.81, "HISS": 5.1, "HSE06, relaxed": 4.12}, "of_which_the_images'_correction_in_r²SCAN_eV": 0.34, "a_lower_form_one_hop_away": {"hop": "the vacancy moves", "barrier_in_r²SCAN_eV": 0.3, "formation_energy_eV": {"r²SCAN": 1.73, "HSE06": 1.97, "DD-PBE0": 2.68, "HISS": 3.03, "HSE06, relaxed": 2.05}}}, {"charge": "+1", "starting_structures": "5, of which 5 gave electrons to the conduction band", "no_form": "r²SCAN found none here, and the hybrids weren't tried."}, {"charge": "0", "starting_structures": "35, of which 2 gave electrons to the conduction band", "trapped_electrons": {"of_the_highest_filled_level": "In with 4 O has 11% (and gains 0.46 e), Zn with 3 O has 11% (and gains 0.26 e), In with 4 O has 10% (and gains 0.38 e)", "closest_of_those_metals": "In–Zn at 3.14 Å, against 3.39 in the perfect film"}, "film's_change": {"furthest_move": "In by 0.20 Å"}, "atoms_within_3.5_Å_xyz": "Zn -1.43 -0.27 1.20; In 0.64 -1.70 -0.67; In 1.64 0.85 0.97; In -0.34 0.96 -2.10; O 0.67 -0.81 -2.68; O -1.48 2.38 -0.74; O 0.53 2.68 0.97; O 0.13 -2.72 1.19; O 2.97 -0.16 -0.22; O -0.78 -0.51 2.99; O -2.59 -1.72 0.54; O -2.68 1.30 1.27; O 1.68 1.94 -2.01; O -2.45 0.21 -2.16; O -1.06 -2.72 -1.53; Ga -1.33 2.72 1.40; O 1.87 0.03 2.88; Zn 0.73 -1.83 2.87; Zn -2.72 -1.62 -1.48", "trapped_electrons'_Kohn–Sham_level_eV": {"r²SCAN": -0.48, "HSE06": -1.02, "DD-PBE0": -1.74, "HISS": -1.51, "HSE06, relaxed": -1.1}, "formation_energy_eV": {"r²SCAN": 4.28, "HSE06": 4.03, "DD-PBE0": 4.07, "HISS": 4.55, "HSE06, relaxed": 4.02}}], "level_(+2/0)_from_the_conduction_edge_eV": {"r²SCAN": 0.16, "HSE06": -0.03, "DD-PBE0": -0.37, "HISS": -0.28, "HSE06, relaxed": -0.05}, "that_level_with_the_lower_forms_one_hop_away_eV": {"r²SCAN": 1.28, "HSE06": 1.03, "DD-PBE0": 0.7, "HISS": 0.76, "HSE06, relaxed": 0.99}, "stable_charge_at_the_conduction_edge,_before_any_hop": {"r²SCAN": "+2", "HSE06": "0", "DD-PBE0": "0", "HISS": "0", "HSE06, relaxed": "0"}, "those_methods_agree_on_it": false, "notes": ["In HSE06, DD-PBE0, HISS and relaxed HSE06, the other charge is the stable one after that hop."], "note_on_the_runs": "A run of rough relaxations has up to four, with the time of all and the steps of the longest.", "run_times": ["rough r²SCAN relaxations of a search, in our DFT code, 26 runs (161 to 162 atoms): 36 to 408 s each on 8 vCPUs (AMD EPYC).", "relaxations with a learned potential, and not DFT, 2 runs (161 atoms): 7 to 8 s each on one shared H100.", "r²SCAN relaxation and single point, in our DFT code, 3 runs (161 to 162 atoms): 228 to 1,463 s each on 8 vCPUs (Intel Xeon).", "single points in HSE06, DD-PBE0, HISS, with the search for lower states, in our DFT code, 2 runs (161 atoms): 39 to 52 s each on one H100.", "HSE06 relaxation and single point, in our DFT code, 2 runs (161 atoms): 23 to 27 s each on one H100.", "rough r²SCAN relaxations of a search, in our DFT code, 5 runs (161 atoms): 174 to 305 s each on 4 vCPUs (AMD EPYC, Intel Xeon).", "the molecule O₂ in each method, in our DFT code (2 atoms): 46 s on one H200.", "r²SCAN force constants by finite differences, in our DFT code (162 atoms): 217 s on 8 vCPUs (Intel Xeon).", "single points in HSE06, DD-PBE0, HISS, with the search for lower states, in our DFT code (162 atoms): 1,589 s on 16 vCPUs (Intel Xeon).", "HSE06 relaxation and single point, in our DFT code (162 atoms): 527 s on 16 vCPUs (Intel Xeon).", "single points in r²SCAN, HSE06, DD-PBE0, HISS, with the search for lower states, in our DFT code (162 atoms): 7,338 s on 32 vCPUs (Intel Xeon).", "single points in HSE06, with the search for lower states, in our DFT code (162 atoms): 39 s on one H100."]}